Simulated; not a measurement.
{"subject": "Segregation of P to the coincidence interface of Mo(110) with N-terminated TiN(111)", "series": ["Guests at the coincidence interface of Mo(110) with N-terminated TiN(111), in which the guest changes", "P at the interfaces of Mo (bcc), in which the other material or the faces that meet changes"], "method": "Plane-wave PAW r²SCAN, at a cutoff of 510 eV, with no spin–orbit coupling, zero-point energy or entropy. The periodic cell has 174 sites and one guest for every 0.98 nm² of the interface, 7.7 Å from its images. Its size is fixed, and its second interface, whose atoms are held, is 12.5 Å away across the Mo. The learned potential PET-MAD proposed forms at the interface from 102 starts. r²SCAN relaxed 8 of those forms, mostly the likeliest to be lowest. The perfect crystal, in a cell of 128 sites, was searched likewise. The starts had the guest both on sites and in holes, and an atom that it replaces goes to the perfect crystal. A guest beside a vacancy wasn't tried, and a large one may lie lower there. Nor was it tried on the sites of the TiN or inside that, where it may lie lower. Relaxations ran to 0.015 eV/Å, looser than the program's default, on 4 k-points with a Gaussian smearing of 0.25 eV. Each energy is a single point on 27 k-points, at a smearing of 0.15 eV, with a search for lower electronic states, extrapolated to no smearing. In those the program solves a few k-points and interpolates to the rest, which isn't its default, and the search's trials take a coarser mesh. The other cells' meshes are about as dense. The other methods are such single points on r²SCAN's lowest structures, scaled to their own volume of Mo: PBEsol (480 eV, lengths × 0.9932) and RPBE (480 eV, lengths × 1.008). Neighbours are an element's atoms up to 1.25 times as far as its nearest. A segregation energy is a form's energy less that of the guest's lowest form in the perfect crystal, so a negative one means that the interface binds it. Whether the guest would dissolve or precipitate isn't tested.", "known_errors": "In our tests on 6 cases at interfaces, twice the area moved the lowest segregation energy by 0.04 eV on average (8% of the mean size, and at most 0.11 eV), and the change in the work of separation by 0.07 eV on average (8% of the mean size, and at most 0.18 eV). Harder searches on other potentials found a form over 0.05 eV lower, in the bulk or at the interface, in none of 20 random cases, and on the faces in 4 of 20. None of those tests had a compound wire or SiO2. ", "lab_check": "Too few measurements could be compared to pass or fail our segregation energies at interfaces. Against the only one, a loosely measured enthalpy at Al's interface with Al₂O₃, r²SCAN bound the guest too weakly, by 57% of the measured size.", "clean_interface": {"method": "r²SCAN", "surface_cells_of_wire_and_partner": [14, 13], "angle_between_their_shortest_lattice_vectors_deg": 0.8, "wire_strain_percent": 0, "partner_principal_strains_percent": [0.2, -2.7], "wire_thickness_A": 12.5, "partner_thickness_A": 8.9, "wire_atoms_in_a_full_layer": 14, "wire_atoms_added_at_the_interface": -1, "wires_outer_layers": [{"atoms": 13, "spacing_from_the_partners_first_layer_A": 1.27}], "pairs_across_the_interface": {"Mo-N": {"shortest_A": 2.07, "within_2.7_A": {"pairs_per_nm2": 39.7, "mean_A": 2.13}}, "Mo-Ti": {"shortest_A": 2.92, "within_3.77_A": {"pairs_per_nm2": 39.7, "mean_A": 3.05}}}, "work_of_separation_J_m2": 5.24, "parted_face": "The faces keep the interface's own arrangement or number of atoms, so they aren't both perfect.", "work_of_adhesion_against_a_perfect_face_J_m2": 4.75, "work_of_parting_one_layer_within_the_wire_J_m2": 5.84, "found_by": "learned potentials' searches over translations and the number of the wire's atoms, with the lowest forms relaxed in r²SCAN. The orientation and termination were chosen, and the interface was kept sharp."}, "in_the_perfect_crystal": [{"form": "in place of Mo", "r²SCAN": {"site_without_the_guest": {"neighbours": "14 Mo at a mean 2.91 Å", "Voronoi_volume_A3": 15.6}, "guest_to_neighbours_A": {"Mo": [2.72, 2.72, 2.72, 2.72, 2.72, 2.72, 2.72, 2.72, 3.14, 3.14, 3.14, 3.14, 3.14, 3.14]}, "guest_Voronoi_volume_A3": 15.5, "largest_move_of_the_host_A": 0.01, "guest_Bader_charge_e": -1.03}}], "at_the_interface": [{"form": "in place of Mo, 3.0 Å from the plane", "such_places_per_nm2": 1.02, "r²SCAN": {"site_without_the_guest": {"neighbours": "13 Mo at a mean 2.92 Å", "Voronoi_volume_A3": 16.2}, "guest_to_neighbours_A": {"Mo": [2.57, 2.59, 2.62, 2.62, 2.64, 2.75, 2.76, 3.02, 3.04, 3.09]}, "guest_Voronoi_volume_A3": 15.5, "largest_move_of_the_host_A": 0.15, "guest_Bader_charge_e": -1.04, "segregation_energy_eV": -0.52}}, {"form": "in place of Mo, 3.0 Å from the plane", "such_places_per_nm2": 1.02, "r²SCAN": {"site_without_the_guest": {"neighbours": "13 Mo at a mean 2.91 Å", "Voronoi_volume_A3": 16.1}, "guest_to_neighbours_A": {"Mo": [2.54, 2.55, 2.58, 2.62, 2.63, 2.75, 2.78, 3.0, 3.02]}, "guest_Voronoi_volume_A3": 15.3, "largest_move_of_the_host_A": 0.21, "guest_Bader_charge_e": -1.05, "segregation_energy_eV": -0.49}}, {"form": "in place of Mo, 3.0 Å from the plane (the roomiest site)", "such_places_per_nm2": 1.02, "r²SCAN": {"site_without_the_guest": {"neighbours": "12 Mo at a mean 2.89 Å and 3 N at a mean 4.04 Å", "Voronoi_volume_A3": 16.3}, "guest_to_neighbours_A": {"Mo": [2.6, 2.62, 2.63, 2.64, 2.68, 2.74, 2.75, 2.94, 3.05, 3.07, 3.24]}, "guest_Voronoi_volume_A3": 15.6, "largest_move_of_the_host_A": 0.15, "guest_Bader_charge_e": -1.04, "segregation_energy_eV": -0.42}}, {"form": "in place of Mo, 3.0 Å from the plane", "such_places_per_nm2": 1.02, "r²SCAN": {"site_without_the_guest": {"neighbours": "13 Mo at a mean 2.90 Å", "Voronoi_volume_A3": 16.0}, "guest_to_neighbours_A": {"Mo": [2.5, 2.55, 2.58, 2.61, 2.69, 2.76, 2.77, 3.0, 3.01]}, "guest_Voronoi_volume_A3": 15.1, "largest_move_of_the_host_A": 0.27, "guest_Bader_charge_e": -1.04, "segregation_energy_eV": -0.41}}, {"form": "in place of Mo, 2.9 Å from the plane", "such_places_per_nm2": 1.02, "r²SCAN": {"site_without_the_guest": {"neighbours": "13 Mo at a mean 2.91 Å", "Voronoi_volume_A3": 16.0}, "guest_to_neighbours_A": {"Mo": [2.49, 2.57, 2.61, 2.61, 2.73, 2.75, 2.79, 3.02, 3.04, 3.05]}, "guest_Voronoi_volume_A3": 15.2, "largest_move_of_the_host_A": 0.27, "guest_Bader_charge_e": -1.03, "segregation_energy_eV": -0.3}}, {"form": "in place of Mo, 3.0 Å from the plane", "such_places_per_nm2": 1.02, "r²SCAN": {"site_without_the_guest": {"neighbours": "13 Mo at a mean 2.92 Å and 3 N at a mean 4.09 Å", "Voronoi_volume_A3": 16.3}, "guest_to_neighbours_A": {"Mo": [2.64, 2.64, 2.65, 2.67, 2.73, 2.74, 2.75, 2.77, 3.08, 3.09, 3.2, 3.23]}, "guest_Voronoi_volume_A3": 15.7, "largest_move_of_the_host_A": 0.15, "guest_Bader_charge_e": -1.03, "segregation_energy_eV": -0.28}}, {"form": "in place of Mo, 1.4 Å from the plane (the tightest site)", "such_places_per_nm2": 1.02, "r²SCAN": {"site_without_the_guest": {"neighbours": "3 N at a mean 2.13 Å and 10 Mo at a mean 2.96 Å", "Voronoi_volume_A3": 13.3}, "guest_off_that_site_A": 0.97, "guest_to_neighbours_A": {"Mo": [2.3, 2.31, 2.41, 2.46, 2.53], "N": [2.65, 2.68, 3.11]}, "guest_Voronoi_volume_A3": 14.0, "largest_move_of_the_host_A": 0.16, "guest_Bader_charge_e": -0.81, "segregation_energy_eV": 1.08}}], "lowest_form": {"segregation_energy_eV": {"r²SCAN": -0.52, "PBEsol": -0.46, "RPBE": -0.49}, "agreement": "The methods agree on the sign. In r²SCAN, PBEsol and RPBE the interface binds the guest. They span 0.06 eV, or 12% of the largest."}, "cohesion": {"method": "The cell is parted between its two materials by 13 Å of vacuum, with a dipole correction, and relaxed. The change in the work of separation is the guest's energy on the faces less that in its lowest form at the interface (Rice and Wang's measure), so a positive one strengthens it and a negative one embrittles it. This is ideal brittle parting, with no plasticity, and it matters only as far as the guest gathers there. r²SCAN relaxed 11 of the potential's forms on the faces. Some places that would also draw an added Mo atom out of the perfect crystal aren't counted for an added guest. The two materials stay joined at the cell's second interface.", "lab_check": "This sort missed its lab check, of the sign of a guest's effect on adhesion. With the guest in the lowest form that counted on either face, r²SCAN (in some cases r²SCAN+rVV10) had the right sign in 12 of 13 cases where it lowers a measured adhesion, and in 6 of 11 where it raises one (3 of 11 before we found values on oxides' faces unsound, and stopped counting them). With the guest kept on the wire's face those were 9 of 13 and 9 of 11. Most of the measurements are loose, and a bare face can be far more reactive than a real one.", "doubts": ["Some of these results are doubtful; see the notes after them."], "with_the_guest_on_the_face_of_the_wire": {"form": "added, 1.6 Å beyond the outermost plane of the face of Mo", "r²SCAN": {"guest_to_neighbours_A": {"Mo": [2.36, 2.37, 2.77, 2.77]}, "largest_move_of_the_host_A": 0.09, "guest_Bader_charge_e": -0.84, "change_in_work_function_eV": 0.18, "segregation_energy_eV": -2.48}, "change_in_work_of_separation_eV_per_guest": {"r²SCAN": -1.97, "PBEsol": -1.61, "RPBE": -1.86}}, "with_the_guest_on_the_face_of_the_other_material": {"form": "added, 0.9 Å beyond the outermost plane of the face of TiN", "r²SCAN": {"guest_to_neighbours_A": {"N": [1.73, 1.74, 1.75]}, "largest_move_of_the_host_A": 0.28, "guest_Bader_charge_e": 2.22, "change_in_work_function_eV": -0.91}}, "notes_on_the_results": {"doubts": ["So its faces are metastable, and the value of a guest that disturbs them is unsure by up to about 1.4 eV."]}}, "structure": {"about": "The lowest form at the interface, relaxed in r²SCAN, in Å, from the guest outwards. The interface is normal to z.", "cell": [[7.276, 2.573, 0.0], [-1.819, 12.863, 0.0], [-0.276, -3.55, 21.373]], "atoms": "P 0.00 0.00 0.00; Mo -0.89 -1.29 -2.04; Mo -0.36 1.07 2.33; Mo 0.94 1.29 -2.07; Mo -2.61 0.01 0.17; Mo 2.64 -0.02 0.14; Mo -0.79 2.63 0.11; Mo 0.86 -2.62 0.16; Mo -1.76 1.30 -2.09; Mo 1.82 -1.30 -2.05; Mo 1.38 -1.37 2.40; Mo -1.90 -2.64 0.18; Mo 1.93 2.63 0.17; Mo -1.62 -1.46 2.49; Mo 2.70 1.14 2.50; N 1.15 0.35 3.68; N -1.80 0.34 3.70; Mo 0.01 0.00 -4.29; Mo -3.34 1.12 2.48; N -0.14 -2.25 3.70; Mo -3.52 2.60 0.14; Mo 0.01 -3.88 -2.05; Mo 3.66 1.28 -2.06; Mo 0.06 3.87 -2.08; Mo 3.60 -2.61 0.18; Mo 0.97 3.69 2.47; N -0.47 2.82 3.70; Mo -0.11 -4.01 2.45; Mo -1.97 3.67 2.47; Ti -0.30 -0.53 4.94; Mo 0.93 -2.58 -4.25; Mo 2.74 0.01 -4.27; Mo -2.71 -0.01 -4.30; Mo -0.86 2.57 -4.33; N 2.73 -2.26 3.70; Mo -2.68 3.86 -2.08; Mo -2.71 -3.87 -2.05; Mo 2.76 -3.88 -2.06; Mo 2.79 3.86 -2.08; Mo -0.91 -5.19 0.19; Mo 1.02 5.18 0.15; Mo -1.80 -2.58 -4.26; N -3.10 -2.25 3.71; N 2.47 2.91 3.75; Mo 1.85 2.57 -4.31; Mo -1.72 5.15 0.15; Ti 1.05 2.03 4.96; Mo 2.78 -4.02 2.46; Mo 1.85 -5.17 0.18; Mo -3.00 -4.00 2.44; Ti 2.66 -0.54 4.94; Ti -1.89 2.03 4.99; N -3.42 2.86 3.76; Ti -3.27 -0.52 4.97; Ti 1.25 -3.14 4.96; Ti -1.68 -3.13 4.94; Mo 3.66 -2.57 -4.23; Mo -3.57 2.56 -4.31; N -0.38 1.16 6.17; N 1.31 -4.89 3.74; N -1.59 -4.87 3.74; N 1.20 -1.41 6.13; N -1.75 -1.41 6.13; N 0.93 5.42 3.76; Mo -0.88 -1.30 -6.50; Mo 0.96 1.26 -6.55; Mo -0.87 -5.16 -4.25; N 2.57 1.16 6.14; Mo 0.98 5.14 -4.32; Mo -0.86 6.42 -2.07; Ti -0.49 4.57 5.02; Mo -4.47 5.13 0.18; Mo 1.87 -1.27 -6.43; N -1.98 5.40 3.76; Mo -1.75 1.26 -6.57; Mo -1.75 5.14 -4.30; Mo 1.87 -5.16 -4.27; Mo -1.79 -6.44 -2.05; Mo 1.87 6.43 -2.07; Mo 2.37 6.24 2.46; N -3.33 1.17 6.19; Mo 1.28 -6.62 2.45; Ti 2.44 4.59 5.02; Mo -1.61 -6.60 2.45; N 1.00 3.73 6.21; N -0.21 -4.00 6.17; N 4.21 -4.89 3.75; Ti 1.13 0.30 7.39; N -1.94 3.73 6.22; Mo 0.05 -3.88 -6.45; Ti -3.41 4.57 5.02; Mo 3.69 1.26 -6.52; Ti -0.17 -5.73 5.01; Ti -1.82 0.28 7.40; Mo 0.04 3.87 -6.61; Ti -0.26 -2.28 7.40; N 2.72 -4.00 6.19; N -3.15 -3.99 6.14; Ti -0.44 2.85 7.44; Mo -2.69 -3.86 -6.46; Mo 2.78 -3.89 -6.47; Mo -2.68 3.87 -6.58; Ti 2.76 -5.72 5.02; Mo 2.79 3.85 -6.61; Ti -3.10 -5.72 4.97; Ti 2.66 -2.29 7.41; Ti 2.50 2.85 7.41; Ti -3.20 -2.27 7.39; N -0.33 -0.55 8.60; Ti -3.38 2.85 7.48; Mo -0.01 -0.12 -8.83; N 1.06 2.01 8.65; Mo 1.04 -2.49 -8.57; Ti 1.26 -4.86 7.46; N 2.61 -0.55 8.59; Ti -1.68 -4.86 7.43; Mo -0.88 2.50 -8.71; N -1.89 2.01 8.70; N 1.30 -6.58 6.22; N 2.41 6.30 6.23; N -1.63 -6.58 6.21; Mo -0.85 6.44 -6.56; Mo 2.82 -0.11 -8.79; N -3.28 -0.56 8.62; Mo 2.79 7.70 -4.29; N 1.21 -3.12 8.63; Mo -2.77 -0.17 -8.84; Mo 1.80 2.49 -8.77; Mo -1.63 -2.70 -8.76; N -1.73 -3.12 8.60; Ti 0.95 5.43 7.51; Mo 1.86 6.45 -6.56; Mo -3.55 2.50 -8.73; Mo 3.67 -2.60 -8.67; Mo -3.60 6.41 -6.47; Ti 4.20 -4.86 7.48; N -0.49 4.58 8.76; Ti -0.39 1.13 9.86; Ti 1.15 -1.37 9.81; Ti -1.77 -1.40 9.83; N 2.45 4.57 8.72; Mo -0.95 -5.25 -8.65; Ti 2.57 1.14 9.86; N 1.41 -1.11 -10.17; Mo 1.10 5.24 -8.89; N -1.45 -1.14 -10.21; N 0.00 1.36 -10.32; N -0.19 -5.71 8.72; Mo -1.61 5.21 -8.91; Ti -3.32 1.12 9.90; Ti -0.15 -7.43 7.51; Ti -0.27 -3.93 9.82; Ti 1.01 3.71 9.92; N 0.00 -3.78 -10.02; N 2.96 1.43 -10.22; N 2.73 -5.72 8.75; N -3.13 -5.70 8.66; Ti -1.94 3.75 9.99; N -2.96 1.28 -10.38; Ti 2.66 -3.95 9.86; Ti -3.20 -3.93 9.80; N 4.28 -1.11 -10.13; N -1.57 3.74 -10.34; N 1.35 3.80 -10.38; Mo -0.06 7.86 -8.88; Ti -1.67 -6.53 9.91; N -0.18 6.28 -10.23; Ti 1.26 -6.56 10.02; Mo 2.83 7.79 -8.86; N -1.60 -8.29 8.75; N 2.72 6.25 -10.22; N -3.04 6.25 -10.19; Ti 4.22 -6.55 9.97; N 1.37 8.86 -10.15"}, "run_times": ["relaxations with the learned potential PET-MAD, which propose the guest's sites, 3 runs (128 to 174 atoms): 111 to 558 s each on 16 vCPUs (AMD EPYC).", "r²SCAN relaxation, 15 runs (128 to 175 atoms): 151 to 1,078 s each on 8 vCPUs (AMD EPYC, Intel Xeon).", "r²SCAN single point, with a search for lower electronic states, in the DFT code, 2 runs (128 to 174 atoms): 35 to 81 s each on one H200.", "r²SCAN single point, with a search for lower electronic states, in the DFT code, 9 runs (128 to 174 atoms): 616 to 2,942 s each on 16 vCPUs (AMD EPYC, Intel Xeon).", "PBEsol stresses of the perfect crystal, for its lattice, in the DFT code (1 atoms): 5 s on 16 vCPUs (AMD EPYC).", "PBEsol single point, with a search for lower electronic states, in the DFT code, 3 runs (128 to 174 atoms): 26 to 34 s each on one H200.", "PBEsol single point, with a search for lower electronic states, in the DFT code (128 atoms): 269 s on 16 vCPUs (AMD EPYC).", "RPBE stresses of the perfect crystal, for its lattice, in the DFT code (1 atoms): 4 s on 16 vCPUs (AMD EPYC).", "RPBE single point, with a search for lower electronic states, in the DFT code, 3 runs (128 to 174 atoms): 33 to 40 s each on one H200.", "RPBE single point, with a search for lower electronic states, in the DFT code (128 atoms): 164 s on 16 vCPUs (AMD EPYC).", "PBEsol single point, with a search for lower electronic states, in the DFT code, 5 runs (174 to 175 atoms): 34 to 39 s each on one H100.", "RPBE single point, with a search for lower electronic states, in the DFT code, 5 runs (174 to 175 atoms): 33 to 47 s each on one H100.", "r²SCAN relaxation (174 atoms): 18 s on one H200.", "r²SCAN relaxation, 17 runs (174 to 175 atoms): 18 to 31 s each on one H100.", "r²SCAN single point, with a search for lower electronic states, in the DFT code, 6 runs (174 to 175 atoms): 88 to 124 s each on one H100."]}